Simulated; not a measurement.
{"formula": "VO2", "space_group": "C2/m", "property": "dielectric response", "method": {"name": "r²SCAN+U (U = 1 eV on V) finite displacements for the vibrations and the Born charges, by forces and Berry phases, and HSE06 perturbation theory for the electronic permittivity, at 0 K, in its magnetic order", "program": "dft", "known_error": "In our tests of this method on magnetic insulators in which HSE06 gave a value, most of them with a U, the electronic permittivity was typically 5% from the measured one (12 crystals, whose mean errors reached 10%), and the static one typically 7% (15, many measured at room temperature, whose mean errors reached 21%)."}, "notes": ["Perturbation theory here doesn't take r²SCAN with spin, so the electronic permittivity is HSE06's, on the same structure.", "The indices and the reflectance, at normal incidence, hold well below the gap and above the vibrations, and the polarisability is by Clausius and Mossotti's relation. A single permittivity is a mean over directions, and the single index and the reflectance follow from the mean electronic permittivity. The principal indices are listed lowest first, and the birefringence is their spread.", "Tensors have x along a and y in the plane of a and b, and a Born tensor is that of the atom at its site's listed position, with a row for each direction of the field. An element's sites are numbered in the structure's order.", "The listed frequencies are harmonic, at Γ and transverse, with each degenerate set given once. Stability away from Γ wasn't calculated.", "The remaining notes are on the crystal's structure and ground state.", "A crystal with this formula and space group has been made, but this one began from another, predicted structure, and needn't have the same arrangement of atoms.", "r²SCAN+U can choose the wrong magnetic order, or give one to a crystal that really has none.", "A U can give moments to a compound with one d electron that really has none, as it does the metal SrVO₃, and VO₂, whose ions really pair."], "caution": "Some of these results are doubtful; see the notes after them.", "structure": {"cell": {"a": 10.151, "b": 3.831, "c": 3.633, "beta": 109.94}, "sites": [["V", "4i", 0.1346, 0, 0.3434], ["O", "4i", 0.0869, 0, 0.8354], ["O", "4i", 0.3286, 0, 0.5717]], "relaxed_in": "r²SCAN+U (U = 1 eV on V)", "starting_structure": "a calculated one from the Alexandria database"}, "values": {"static_permittivity": 18.0, "electronic_permittivity": 5.76, "ionic_permittivity": 12.2, "refractive_index": 2.4, "principal_refractive_indices": [2.139, 2.35, 2.682], "birefringence": 0.542, "reflectance_below_the_gap": 0.17, "electronic_polarisability_Å3_per_formula_unit": 4.86, "static_permittivity_tensor": [[10.3, 0, 3.7], [0, 17.5, 0], [3.7, 0, 26.1]], "electronic_permittivity_tensor": [[4.7, 0, 0.55], [0, 5.52, 0], [0.55, 0, 7.07]], "born_charges_e": [{"site": "V", "mean": 4.97, "tensor": [[3.62, 0, 0.47], [0, 4.72, 0], [0.36, 0, 6.57]]}, {"site": "O1", "mean": -2.65, "tensor": [[-1.89, 0, 0.04], [0, -0.84, 0], [0.61, 0, -5.21]]}, {"site": "O2", "mean": -2.33, "tensor": [[-1.73, 0, -0.52], [0, -3.89, 0], [-0.97, 0, -1.36]]}], "infrared_active_frequencies_cm-1": [317, 328, 373, 473, 547, 629], "permittivity_that_each_adds": [3.3, 1.65, 0.98, 2.36, 3.4, 0.54], "other_optical_frequencies_cm-1": [198, 232, 265, 267, 368, 486, 599, 630, 714], "highest_polar_longitudinal_frequency_cm-1": 923}, "measured": ["Measured on VO2 (P21/c): electronic permittivity 9.7.", "Measured on VO2 (low-temperature phase, P21/c): highest zone-centre phonon 710 cm⁻¹ (infrared-active, E perpendicular to a_m, infrared spectroscopy).", "Measured on VO2 (P21/c): refractive index 2.76 (at 3400 nm).", "Measured on VO2 (P21/c): refractive index 2.51 (at 630 nm).", "Measured on VO2 (monoclinic, P21/c): static permittivity 30 (low-temperature insulating phase, approximate)."], "ground_state": {"method": "r²SCAN+U", "program": "dft", "energy_above_hull_meV_per_atom": 18, "magnetic_order": "ferromagnetic"}, "notes_on_the_results": {"notes": ["Of the 12.2 that the ions add to the mean permittivity, 3.40 comes from the vibration at 547 cm⁻¹ (kinetic energy 85% O and 15% V), 3.30 from that at 317 cm⁻¹ (76% O and 24% V) and 2.36 from that at 473 cm⁻¹ (89% O and 11% V). The polar vibrations' mean frequency, weighted by what each adds and taken over inverse squares, is 395 cm⁻¹.", "The lowest optical vibration's kinetic energy is 79% V and 21% O, and the highest one's 92% O.", "Where the gap without exact exchange is narrow or closed, as it is here, HSE06's electronic permittivity can be far off.", "The structure's symmetry forbids piezoelectricity.", "For comparison, the crystal was relaxed again and calculated wholly in PBEsol, with a U of 2.4 eV on V. Its volume there is 0.5% smaller. Its gap on the k-mesh is then 0.44 eV. That gives a mean electronic permittivity of 8.63 and a static one of 21.5, with the lowest vibration at 187 cm⁻¹. That relaxation, and any run in PBEsol with phonons or Berry phases, count in this record's times, but not in its values.", "The remaining notes are on the crystal's structure and ground state.", "The crystal lies 18 meV per atom above another structure of this formula, one from our own calculations in space group P2_1/c.", "Another structure of this formula, a measured one (COD 3000344) in space group P2_1/c, lies 9 meV per atom below the crystal.", "The gap depends on the magnetic order: on the k-points of the final runs in r²SCAN+U, an order with opposed spins at +10.1 meV per V has a gap about 0.5 eV wider than the given order's."]}, "run_times": {"this_property": ["r²SCAN+U finite-difference Γ-point phonons with their ground state (6 atoms, 336 k-points, spin-polarised): 53 s on 16 vCPUs (AMD EPYC).", "r²SCAN+U single point with Berry-phase polarisation, 13 runs (6 atoms, 10×10×10 k-mesh, spin-polarised): 12 to 46 s each on 16 vCPUs, summing to 4.4 min.", "HSE06 single point (6 atoms, 120 k-points, spin-polarised): 14 min on 16 vCPUs (AMD EPYC).", "HSE06 DFPT permittivity and Born charges with their ground state (6 atoms, 120 k-points, further k-points of its own for the field's response, spin-polarised): 90 s on 16 vCPUs (AMD EPYC).", "PBEsol+U single point, 5 runs (6 atoms, spin-polarised): from 5 s (75 k-points, light settings) to 13 s (576 k-points) on 4 vCPUs (AMD EPYC), summing to 36 s.", "PBEsol+U search for the lowest filling of the orbitals, 2 runs (6 atoms, 32 k-points, spin-polarised, light settings): 3 to 5 s each on 4 vCPUs (AMD EPYC).", "PBEsol+U relaxation (6 atoms, 256 k-points, spin-polarised, 7 steps): 18 s on 4 vCPUs (AMD EPYC).", "PBEsol+U single point with band energies (6 atoms, 576 k-points, bands at 434 k-points, spin-polarised): 11 s on 16 vCPUs (AMD EPYC).", "PBEsol+U single point with band energies, 2 runs (6 atoms, 576 k-points, spin-polarised): 15 s (bands at 34 k-points) and 15 s (bands at 20 k-points) on 4 vCPUs (AMD EPYC).", "PBEsol+U DFPT Γ-point phonons, permittivity and Born charges with their ground state (6 atoms, 336 k-points, further k-points of its own for the field's response, spin-polarised): 31 s on 16 vCPUs (AMD EPYC).", "Together these used 5.9 vCPU-hours."]}}